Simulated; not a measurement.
{"formula": "Ca2Mg5Au3", "space_group": "Cmc2_1", "property": "plasma frequency and Fermi velocity", "method": {"name": "r²SCAN", "program": "The DFT code and BoltzTraP2 26.3.1", "known_error": "In our tests on 28 metals, its plasma frequencies missed the measured ones by 13% in the median and were mostly too high, most of all in the magnets Fe and FeSn, at 1.7 and 2.6 times the measured."}, "notes": ["BoltzTraP2 interpolated the bands from 1610 irreducible k-points. The sums over the Fermi surface are at 300 K, without spin–orbit coupling. The plasma frequency is Drude's, unscreened. All electrons are taken to have one mean free path λ, which isn't calculated. Correlations that make electrons heavier are left out."], "structure": {"cell": {"a": 4.429, "b": 27.092, "c": 7.494}, "sites": [["Ca", "4a", 0, 0.0261, 0], ["Ca", "4a", 0, 0.3238, 0.0821], ["Mg", "4a", 0, 0.096, 0.3839], ["Mg", "4a", 0, 0.2081, 0.8864], ["Mg", "4a", 0, 0.2098, 0.2776], ["Mg", "4a", 0, 0.3692, 0.5508], ["Mg", "4a", 0, 0.4445, 0.1693], ["Au", "4a", 0, 0.1132, 0.7577], ["Au", "4a", 0, 0.2645, 0.5821], ["Au", "4a", 0, 0.4571, 0.7909]], "relaxed_in": "r²SCAN", "starting_structure": "a calculated one from the Alexandria database"}, "values": {"plasma_frequency_eV": 3.95, "rms_fermi_velocity_1e5_m_per_s": 5.49, "resistivity_times_mean_free_path_1e-16_ohm_m2": 18.4, "lowest_plasma_frequency_eV": 3.37, "highest_plasma_frequency_eV": 4.83, "resistivity_times_mean_free_path_along_best_axis_1e-16_ohm_m2": 13.0, "resistivity_times_mean_free_path_along_worst_axis_1e-16_ohm_m2": 25.3}, "ground_state": {"method": "r²SCAN", "program": "dft", "energy_above_hull_meV_per_atom": 34, "magnetic_order": "none"}, "notes_on_the_results": {"notes": ["The plasma frequency is 4.83 eV along a, 3.48 along c and 3.37 along b, with a root mean square of 3.95. On their own k-mesh, these sums have 0.45 states per eV and atom at the Fermi level.", "The resistivity times λ is 13.0 × 10⁻¹⁶ Ω m² along a, 21.4 along c and 25.3 along b, with a harmonic mean of 18.4."]}, "run_times": {"this_property": ["r²SCAN single point with band energies, 10 runs (20 atoms, 120 k-points): from 34 s (bands at 51 k-points) to 2.1 min (bands at 805 k-points) on 16 vCPUs, summing to 17 min.", "BoltzTraP2, band interpolation and Boltzmann transport, 5 runs (20 atoms, 12 bands): from 4 s (51 irreducible k-points) to 19 s (1,610 irreducible k-points) on 4 vCPUs (AMD EPYC), summing to 36 s.", "Together these used 4.4 vCPU-hours."]}}